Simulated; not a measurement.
{"formula": "Ba2Y2O5", "space_group": "C2/m", "property": "lattice thermal conductivity", "of": {"temperature_K": 300}, "method": {"name": "the phonons' Boltzmann equation with three-phonon, four-phonon and isotope scattering, and wave-like tunnelling between branches, on forces from r²SCAN", "program": "The DFT code, phono3py 4.13 and FourPhonon 1.3, with our own scripts for the force constants", "known_error": "In our test of r²SCAN near 300 K on 44 crystals that are bonded in three dimensions, it lay typically 13% above single crystals' measured values and 50% above polycrystals', and one in ten was off by a factor of 2."}, "notes": ["The crystal is taken as perfectly ordered, and any mixing of its elements on one kind of site, as in a solid solution, would usually lower the conductivity, and greatly if their masses differ widely.", "The conductivity is a mean over directions, for the perfect lattice as it is at 0 K, whether or not that survives to this temperature.", "The force constants were fitted to the forces in 158 randomly displaced supercells, with Born charges found by perturbation theory with r²SCAN.", "The strongest bonds set the cubic forces' share, which says little of a loosely held atom.", "The carriers' medians are weighted by the heat that each mode carries, and that of the free path needn't be the product of the other two. These medians follow whichever modes still carry the heat, so more scattering can raise them.", "Branches are counted from the lowest at each wavevector.", "The phonons' mesh has 1,170 wavevectors, and a listed mode's share of the heat is that of all its equivalent wavevectors together. The modes nearest Γ also stand for the longer waves that the mesh misses, so their shares, and those of the lowest frequencies, depend on the mesh.", "Tunnelling between branches is in the conductivity, and is left out of the shares of the heat and of the medians.", "The grains' walls are taken to scatter every phonon. The values by axis within one grain have the bulk crystal's tunnelling.", "Wavevectors q are in the reciprocal axes of the conventional cell.", "The remaining notes are on the crystal's structure and ground state.", "The gap in r²SCAN is typically 20 to 30% too narrow, by our tests."], "caution": "The crystal's structure or ground state is in some doubt; see the notes after the results.", "structure": {"cell": {"a": 12.346, "b": 4.299, "c": 7.082, "beta": 123.71}, "sites": [["Ba", "4i", 0.3702, 0, 0.0214], ["Y", "4i", 0.1125, 0, 0.4132], ["O", "2a", 0, 0, 0], ["O", "4i", 0.1133, 0, 0.7265], ["O", "4i", 0.3442, 0, 0.6188]], "relaxed_in": "r²SCAN", "starting_structure": "a calculated one from the Alexandria database"}, "values": {"conductivity_W_per_m_K": 4.7, "conductivity_by_axis_W_per_m_K": {"a": 4.8, "b": 5.1, "c": 3.6}, "principal_conductivities_W_per_m_K": [3.6, 5.1, 5.3], "isotopically_pure_conductivity_W_per_m_K": 4.7, "conductivity_in_100_nm_grains_W_per_m_K": 3.1, "conductivity_by_axis_within_one_100_nm_grain_W_per_m_K": {"a": 3.1, "b": 3.3, "c": 2.4}, "frequency_below_which_heat_is_carried_in_100_nm_grains_cm-1": {"50%": 68, "90%": 247}, "percent_of_heat_by_the_lowest_three_branches_in_100_nm_grains": 63, "lattice_thermal_diffusivity_mm2_per_s": 2.3, "isochoric_heat_capacity_MJ_per_m3_K": 2.06, "heat_carriers": {"median_free_path_nm": 40, "median_speed_km_per_s": 2.8, "median_lifetime_ps": 13, "percent_of_heat_capacity_that_carries_half_the_heat": 0.67}, "frequency_below_which_heat_is_carried_cm-1": {"50%": 51, "90%": 177}, "percent_of_heat_by_frequency_cm-1": {"0 to 50": 49, "50 to 100": 32, "100 to 150": 7, "150 to 200": 4, "200 to 250": 2, "250 to 300": 1, "over 300": 5}, "percent_of_heat_by_branch": {"1": 20, "2": 35, "3": 21, "4": 4, "5": 4, "6": 2, "7 to 27": 14}, "modes_that_carry_the_most_heat": [{"branch": 2, "at": "q = (0, 1/13, 0)", "equivalent_wavevectors": 2, "frequency_cm-1": 20, "speed_km_per_s": 3.3, "lifetime_ps": 180, "percent_of_heat": 3.8}, {"branch": 2, "at": "q = (1/5, 0, 0)", "equivalent_wavevectors": 2, "frequency_cm-1": 22, "speed_km_per_s": 3.3, "lifetime_ps": 140, "percent_of_heat": 3.0}, {"branch": 2, "at": "q = (0, 0, 1/9)", "equivalent_wavevectors": 2, "frequency_cm-1": 20, "speed_km_per_s": 3.2, "lifetime_ps": 140, "percent_of_heat": 2.7}, {"branch": 3, "at": "q = (1/5, 0, −1/9)", "equivalent_wavevectors": 2, "frequency_cm-1": 32, "speed_km_per_s": 5.2, "lifetime_ps": 51, "percent_of_heat": 2.5}, {"branch": 3, "at": "q = (0, 1/13, 0)", "equivalent_wavevectors": 2, "frequency_cm-1": 32, "speed_km_per_s": 5.3, "lifetime_ps": 42, "percent_of_heat": 2.3}, {"branch": 3, "at": "q = (1/5, 1/13, 0)", "equivalent_wavevectors": 4, "frequency_cm-1": 51, "speed_km_per_s": 5.6, "lifetime_ps": 20, "percent_of_heat": 2.1}, {"branch": 3, "at": "q = (0, 1/13, 1/9)", "equivalent_wavevectors": 4, "frequency_cm-1": 49, "speed_km_per_s": 5.5, "lifetime_ps": 20, "percent_of_heat": 2.0}, {"branch": 1, "at": "q = (1/5, 0, 0)", "equivalent_wavevectors": 2, "frequency_cm-1": 19, "speed_km_per_s": 3.2, "lifetime_ps": 93, "percent_of_heat": 1.8}], "heat_capacity_weighted_anharmonic_linewidth_percent_of_frequency": 3.0, "cubic_forces_at_classical_thermal_displacements_percent_of_harmonic": 14, "four_phonon_percent_of_heat_carrying_phonons_scattering": 6, "tunnelling_percent_of_conductivity": 7}, "ground_state": {"method": "r²SCAN", "program": "dft", "energy_above_hull_meV_per_atom": 56, "magnetic_order": "none"}, "notes_on_the_results": {"notes": ["The direction of the lowest principal value lies 1° from c.", "The conductivity would be 6% higher without four-phonon scattering, and unchanged in the relaxation-time approximation.", "Our own correction for the longest sound waves, which phono3py's mesh samples poorly, gives 14% of the conductivity.", "Tunnelling isn't calculated again for the mean values without four-phonon scattering, with one isotope of each element and in grains, but is held at 0.33 W/(m K).", "By the fitted force constants, the lowest optical mode at Γ is 86 cm⁻¹, with 91% of its kinetic energy on Ba; and the lowest mode of the waves that double the cell, at q = (1, 0, 1/2), is 54 cm⁻¹, with 59% of its kinetic energy on Ba, 30% on Y and 11% on O.", "A separate calculation of its harmonic spectrum, by frozen waves, found no imaginary mode at its own wavevectors.", "The remaining notes are on the crystal's structure and ground state.", "Another structure of this formula, one built by analogy in space group Pbam, lies 5 meV per atom below the crystal."]}, "run_times": {"this_property": ["Drawing of randomly displaced supercells: 1 s on 4 vCPUs (AMD EPYC).", "r²SCAN single point, 136 runs: from 8 s (27 atoms, 4 k-points) to 29 s (36 atoms, 2×2×2 k-mesh) on 4 vCPUs (AMD EPYC), summing to 39 min.", "r²SCAN single point, 26 runs (45 atoms): from 8 s to 15 s (both of those: 2×2×2 k-mesh) on 16 vCPUs (AMD EPYC), summing to 4.3 min.", "r²SCAN DFPT permittivity and Born charges with their ground state (9 atoms, 72 k-points, further k-points of its own for the field's response): 11 s on 16 vCPUs (AMD EPYC).", "phono3py and FourPhonon, phonon Boltzmann transport with three-phonon scattering and randomly sampled four-phonon processes, after a fit of force constants to given forces (9 atoms, 1,170 three-phonon q-points): 7.4 min on 16 vCPUs (AMD EPYC).", "Together these used 5.8 vCPU-hours."]}}